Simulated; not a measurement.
{"title": "Diffusion of Sb through ε-TaN, by Ta vacancies", "series": ["Guests in ε-TaN, on the Ta site", "Sb in conducting nitrides, on a metal's site"], "method": "Plane-wave PAW DFT in our DFT code, in a neutral periodic cell of the ideal crystal, of fixed size, at 0 K, with no zero-point energy or spin–orbit coupling. The learned potentials PET-MAD-S 1.6 and PET-OMat-S 1.0 proposed starting structures, and give none of the values. r²SCAN relaxed them with quicker settings: a 2×2×2 k-mesh, a smearing of 0.2 eV, coarser grids, larger cores for a host's late metals, and plane waves that fade out around 390 eV. r²SCAN's energies are single points at those structures, on a 5×4×4 mesh (interpolated from a coarser one) with that cutoff at 510 eV and a search for lower electronic and magnetic states, and are extrapolated from a smearing of 0.1 eV to none. PBEsol, RPBE and optB86b-vdW gave single points on the coarse mesh, with spin only where r²SCAN has moments and with those structures stretched to each one's own lattice, and take r²SCAN's correction for the mesh. Tantalum has 13 valence electrons.", "search": "As the barrier was high, each potential led a search of its own. In the one that is kept, the potential found 32 forms and tried 169 paths between them. Over both, r²SCAN made 52 relaxations, screened the saddles that could matter by single points, and made 31 climbing-image elastic bands, from bent starts. No saddle's vibrations were calculated. The search allows one vacancy, within 6.1 Å of the guest, and at most one host atom on a wrong site, so it leaves out clusters of vacancies. This is diffusion through the perfect lattice, while in a real film grain boundaries are often much faster.", "definitions": "The migration barrier is the highest saddle of the lowest path found on which the guest can travel without end, over the defect's lowest form. The pair has to travel as a whole, so the vacancy must also get round the guest, or leave it and come back. A binding energy is positive where the two attract. The activation energies are the highest saddle over the lone guest on its site, with and without the cost of making the vacancy, and hold at low temperature while few guests are paired. But where a vacancy costs less than the binding energy, most guests on these sites are paired in equilibrium, so the one with equilibrium vacancies counts from the pair, and equals the migration barrier. Clusters aren't allowed for. A guest that prefers another sort of site has to pay that difference too. A removed host atom goes to a reservoir at either of two limits. Each is where the host meets that pure element (body-centred cubic Ta; N₂ gas) or, if that comes first, where the other element's vacancies cost nothing. Each method has its own limits, which are named as in r²SCAN. These are outer bounds, which ignore antisites, the host's other compounds and any that the guest would form. A relaxation volume is by how much the defect would swell the crystal at a fixed shape (which the bulk modulus also assumes), and directions are on the conventional cell's three axes.", "known_errors": "Against measurements, the main method's activation energies with equilibrium vacancies, taken at a pure element's chemical potential or midway between the two and not at these records' narrower limits, were 51% off on average (2.25 eV, and at worst 101% too high, for Mo in MoSi₂) for 10 cases in TiC, ZrC, NbC, NiAl, MoSi₂, TiSi₂, CoSi₂ and TiN, and 9 were too high. That misses our mark for the values. The other functionals erred alike. The cell's size and the search's limits explain a part. The rest, which wasn't tested, is probably that real samples are off stoichiometry, and diffuse by clusters of defects or along boundaries. So diffusion in a real film may be many decades faster. The barrier wasn't checked apart from the other terms. In tests, a final mesh 1.6 times as dense moved 9 barriers by 0.01 eV on average (0.4% of their size, and 0.03 eV at most), and 21 vacancies' formation energies by 0.03 eV on average (1.4% of their size, and 0.13 eV at most). Cells of twice the size moved 14 barriers by 0.09 eV on average (3.0% of their size, and 0.39 eV at most), and 12 vacancies' formation energies by 0.07 eV on average (2.3% of their size, and 0.29 eV at most). VASP in our DFT code's place moved 7 barriers by 0.01 eV on average (0.3% of their size, and 0.02 eV at most), and 4 vacancies' formation energies by 0.01 eV on average (0.3% of their size, and 0.02 eV at most). The search can miss a lower path or form. Of 53 routes that a test searched again, twice as hard and with other potentials, 4 ended with a saddle or a resting form over 0.1 eV lower, and 2 with one that much higher, by up to 23% of the barrier. Binding energies are less sure in proportion. The denser mesh moved 7 of them by 0.03 eV on average (9% of their size, and 0.06 eV at most), and the larger cells moved 10 by 0.04 eV (10%, and 0.14 eV at most).", "host": {"name": "ε-TaN", "structure": "the hexagonal ε phase", "space_group": "P-62m (189)", "r²SCAN lattice constants, Å": [5.201, 5.201, 2.909], "r²SCAN bulk modulus, GPa": 324, "supercell": "270 sites, at least 14.55 Å from their images", "formation energy, eV per atom": {"r²SCAN": -1.35, "PBEsol": -1.34, "RPBE": -0.98, "optB86b-vdW": -1.34}, "r²SCAN mean Bader charges, e": {"Ta": 1.72, "N": -1.72}, "r²SCAN chemical potentials, in eV from the pure elements'": {"Ta-rich": {"Ta": 0.0, "N": -2.7}, "N-rich": {"Ta": -2.7, "N": 0.0}}}, "values": {"migration barrier, eV": {"r²SCAN": 4.73, "PBEsol": 4.61, "RPBE": 4.48, "optB86b-vdW": 4.55}, "vacancy's formation energy, eV": {"against pure Ta": {"r²SCAN": 2.78, "PBEsol": 2.95, "RPBE": 2.15, "optB86b-vdW": 2.82}, "Ta-rich": {"r²SCAN": 2.78, "PBEsol": 2.95, "RPBE": 2.15, "optB86b-vdW": 2.82}, "N-rich": {"r²SCAN": 0.08, "PBEsol": 0.26, "RPBE": 0.19, "optB86b-vdW": 0.14}}, "activation energy with equilibrium vacancies, eV": {"Ta-rich": {"r²SCAN": 7.47, "PBEsol": 7.55, "RPBE": 6.61, "optB86b-vdW": 7.36}, "N-rich": {"r²SCAN": 4.77, "PBEsol": 4.86, "RPBE": 4.65, "optB86b-vdW": 4.68}}, "binding energy of the lowest pair, eV": {"r²SCAN": 0.04, "PBEsol": 0.01, "RPBE": 0.02, "optB86b-vdW": 0.01}, "activation energy at a fixed concentration of vacancies, eV": {"r²SCAN": 4.69, "PBEsol": 4.6, "RPBE": 4.46, "optB86b-vdW": 4.55}, "the path's highest hop that moves the guest": {"in which": "the guest moves 1.41 Å", "its top over the lowest pair, eV": {"r²SCAN": 1.1, "PBEsol": 0.77, "RPBE": 1.04, "optB86b-vdW": 0.85}}, "directions": "That barrier is for travel along [0 0 1] or any equivalent. A vacancy that goes further than 6.1 Å from the guest wasn't tried, and might open more directions at that barrier.", "migration barrier in all three dimensions (an upper bound), eV": {"r²SCAN": 6.46, "PBEsol": 6.55, "RPBE": 5.72, "optB86b-vdW": 6.3}, "agreement": "r²SCAN, PBEsol, RPBE and optB86b-vdW put the migration barrier from 4.48 to 4.73 eV, a spread of 5% of r²SCAN's value."}, "rates": {"about": "Each is log₁₀ of a rate in s⁻¹, as ν exp(−E/kT) with that functional's energy. ν is 3.3 THz, the frequency in a sine-shaped well of the limiting hop's r²SCAN height, length and mass. That leaves out the entropy and the number of equivalent hops, which can add two or more decades, and an error of 0.1 eV is 0.75 decades at 400 °C.", "one pair's passages over the highest saddle": {"100 °C": {"r²SCAN": -51.4, "PBEsol": -49.7, "RPBE": -48.0, "optB86b-vdW": -49.0}, "400 °C": {"r²SCAN": -22.9, "PBEsol": -22.0, "RPBE": -21.0, "optB86b-vdW": -21.6}, "800 °C": {"r²SCAN": -9.7, "PBEsol": -9.1, "RPBE": -8.5, "optB86b-vdW": -8.9}}}, "the lowest form, in r²SCAN": {"form": "The guest is on a site of Ta, 0.15 Å from its centre. Empty site: Ta (3.2 Å from the guest).", "guest's nearest atoms' distances, Å": {"N": [2.14, 2.25, 2.28]}, "guest's Bader charge, e": 0.71, "guest's Bader volume, Å³": 18.6, "guest's moment, μB": 0.0, "relaxation volume, Å³": 0.7, "atoms around the guest (x y z from it, Å)": "N -1.16 -1.80 0.05; N 2.25 0.14 0.00; N -1.06 2.02 0.00; Ta 0.02 0.14 2.91; Ta -0.01 0.14 -2.92; N 1.66 -2.55 0.06; N -3.14 0.14 0.00; Ta 0.02 -2.91 1.36; Ta -2.54 -1.40 -1.45; N 1.60 2.87 0.00; Ta -2.63 -1.38 1.46; Ta 2.62 -1.42 -1.45; Ta 2.67 -1.37 1.47; Ta -2.60 1.66 1.45; Ta -2.61 1.66 -1.46; Ta 2.65 1.65 1.46; Ta 2.66 1.65 -1.45; N -1.01 -1.64 2.88; Ta 0.01 3.17 -1.45; Ta 0.01 3.17 1.45"}, "the highest saddle, in r²SCAN": {"on a hop in which": "an atom of Ta moves 3.37 Å", "that atom's nearest atoms' distances, Å": {"N": [1.91, 2.19, 2.25, 2.25]}, "guest's nearest atoms' distances, Å": {"N": [2.13, 2.29, 2.36], "Ta": [2.64, 2.64]}, "guest's Bader charge, e": 0.38, "guest's Bader volume, Å³": 18.5, "guest's moment, μB": 0.0, "relaxation volume, Å³": 4.5, "atoms around the guest (x y z from it, Å)": "N -1.11 1.78 -0.35; N 2.26 -0.16 -0.33; N -1.07 -2.04 -0.50; Ta 0.21 -1.40 -2.23; Ta 0.00 -0.15 2.64; N 1.57 2.57 -0.36; Ta -0.01 2.92 1.11; N -3.15 -0.14 -0.37; Ta -2.64 1.38 1.10; Ta 2.65 1.37 1.11; N -1.03 1.64 2.55; Ta -2.60 -1.67 1.05; N 1.64 -2.81 -0.34; N 2.06 -0.14 2.56; N -1.01 -1.93 2.51; Ta 0.01 -3.19 0.97; Ta 2.67 -1.66 1.12; Ta -0.04 2.91 -1.83; Ta 2.64 1.34 -1.80; Ta -2.62 1.37 -1.85"}, "path": {"about": "Energies here are r²SCAN's with the quicker settings, over form A, which is the lowest with the final ones. These hops can be repeated without end, and each round advances the guest by 2.91 Å along [0 0 1] on average.", "forms": {"A": {"energy, eV": 0.0, "form": "The guest is on a site of Ta, 0.15 Å from its centre. Empty site: Ta (3.2 Å from the guest)."}, "B": {"energy, eV": 0.79, "form": "The guest is on a site of Ta, 0.04 Å from its centre. Empty site: Ta (2.9 Å from the guest)."}, "C": {"energy, eV": 0.72, "form": "The guest lies off the sites, 1.45 Å from the nearest. Empty sites: Ta (1.5 Å from the guest), Ta (1.5 Å from the guest)."}}, "hops": [{"from": "A", "to": "B", "in which": "an atom of Ta moves 3.37 Å", "top, eV": 4.72}, {"from": "B", "to": "C", "in which": "the guest moves 1.41 Å", "top, eV": 1.07}, {"from": "C", "to": "B", "in which": "the guest moves 1.41 Å", "top, eV": 1.07}, {"from": "B", "to": "A", "in which": "an atom of Ta moves 3.37 Å", "top, eV": 4.72}, {"from": "A", "to": "A", "in which": "an atom of Ta moves 2.72 Å", "top, eV": 4.37}]}, "run_times": ["r²SCAN relaxation of the perfect supercell, in our DFT code (270 atoms): 568 s on 16 vCPUs (AMD EPYC).", "r²SCAN single points at the full cutoff, on the fine mesh with a search for lower electronic states, and on the coarse mesh, in our DFT code, 2 runs (269 to 270 atoms): 63 to 91 s each on one H200.", "single points in PBEsol, RPBE, optB86b-vdW, in our DFT code, 2 runs (269 to 270 atoms): 1,193 to 1,600 s each on 8 vCPUs (AMD EPYC, Intel Xeon).", "relaxations of a reference crystal or molecule in each functional, in our DFT code, 8 runs (1 to 6 atoms): 5 to 84 s each on 8 vCPUs (AMD EPYC, Intel Xeon).", "a search for forms and paths with the learned potential PET-OMat-S 1.0, which only proposes structures (269 atoms): 2,843 s on 8 vCPUs (AMD EPYC).", "a stretch of the search for the lowest path, which is many r²SCAN relaxations and elastic bands, in our DFT code, 2 runs (269 atoms): 1,116 to 1,563 s each on one H100.", "a search for forms and paths with the learned potential PET-MAD-S 1.6, which only proposes structures (269 atoms): 3,497 s on 16 vCPUs (Intel Xeon).", "r²SCAN single points at the full cutoff, on the fine mesh with a search for lower electronic states, and on the coarse mesh, in our DFT code, 5 runs (269 to 270 atoms): 80 to 166 s each on one H100.", "single points in PBEsol, RPBE, optB86b-vdW, in our DFT code, 2 runs (269 to 270 atoms): 21 to 140 s each on one H100.", "a search for single sites' forms with the learned potential PET-OMat-S 1.0, which only proposes structures, 2 runs (269 to 270 atoms): 523 to 2,452 s each on 4 vCPUs (AMD EPYC, Intel Xeon).", "r²SCAN relaxations of one site, in our DFT code, 2 runs (269 to 270 atoms): 1,276 to 1,953 s each on 8 vCPUs (AMD EPYC, Intel Xeon 6975P-C)."]}